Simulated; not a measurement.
{"step": "N2H4* → 2 NH2*", "covered_by": "PhEt*, 2 in the cell, or 1.1 a nm²", "abbreviations": {"PhEt": "ethylbenzene, C8H10"}, "face": "Mo(110)", "about": "Part of a network of reactions for the thermal atomic layer deposition of Mo on itself. The slab was cut from the crystal at rev-vdW-DF2's lattice (a = 3.149 Å), and is 6.7 Å thick, with its lowest 50% of atoms held. In rev-vdW-DF2's tests of this slab with Cl, CO and an adatom, a finer k-mesh than the energies' moved an energy of adsorption by up to 0.03 eV (1.5%), a wider cell (where the site was the same) by 0.02 eV (0.8%), and more held layers by 0.02 eV (0.9%), where the percentages are of those energies' mean size. ", "method": "Plane-wave PAW DFT in our DFT code. rev-vdW-DF2 made the structures and vibrations, from starts that learned potentials proposed, and r²SCAN+rVV10, optB88-vdW and RPBE are single points on those structures. optB88-vdW is close kin to rev-vdW-DF2, so their agreement shows little. RPBE has no dispersion, so it binds large fragments too weakly, to the slab and to each other. A star marks what is adsorbed. Energies are electronic, with no zero-point energy unless they say so. PET-MAD ran with D3 dispersion. The slab is Mo100, with its lowest 50 atoms held, in a cell of 1.75 nm² by 25 Å, with a dipole correction. Its k-mesh is 2×2 shifted for structures and 3×3 for energies, which are extrapolated from a Gaussian smearing of 0.2 eV. Each energy had a search for lower electronic states. rev-vdW-DF2's also tested for a magnet, and the other methods have spin only where it found one. In a bond or a structure the slab's atoms are marked (s) and the layer's (l), and z is from the slab's highest atom under the layer alone. Atoms count as bonded within 1.22 times the sum of their covalent radii plus 0.1 Å, and hollows of different stacking aren't told apart. Wavenumbers are with the slab held still, so by the reduced mass the stretch of a bond to one of its atoms is too low, by up to about half where that atom is much the lighter. The layer is held still too, so the stretch of a heavy atom's bond to one of its light atoms can be several times too low. The layer's copies are spectators, and whatever the equation names is added to them. Every structure has that same count, which stay whole on the slab but are arranged anew, and its energy is taken against the layer alone, as its own search arranged it, which needn't be the lowest way. What is added can squeeze the spectators into the rest of a small cell, which can cost more than on a wide face at this coverage. Only a metal atom that is added, bare or in a complex, may bond to spectators, and not if one of its ligands is their like. Any other bond to one counts as another species, and so as another step. Whether such a layer would form, or last at a process's temperature, isn't tested here. Each reactant and product is at its lowest found, in a cell of its own with the whole layer.", "the_layer_alone_in_rev-vdW-DF2": {"copies_by_their_bonds": {"C to 1 Mo (×3); C to 2 Mo (×2); C to 3 Mo": 2}}, "search": "The learned potential PET-MAD began 18 scans and 40 guesses with the bonds half made, tried tops in 112 further arrangements of the spectators, and refined the lowest. DFT tried 3 of its lowest paths, and a lower one may exist. Moves between sites, of the spectators too, are taken to be faster than the step.", "known_errors": ["Against 15 barriers of small molecules on Ru, Rh, Ir and NiAl, derived from measurements (three are those of functionals that match molecular beams, one of them RPBE), the mean absolute error was 0.41 eV (46% of the mean size) in rev-vdW-DF2, 0.50 (55%) in r²SCAN+rVV10, 0.35 (39%) in optB88-vdW and 0.16 (18%) in RPBE. On average rev-vdW-DF2 put the 7 from the gas 0.56 eV (77%) too low, the 5 splittings on the surface 0.29 eV (31%) too low and the 3 recombinations 0.28 eV (22%) too high. In rev-vdW-DF2, 29 differences between them of over 0.2 eV (0.87 on average) were 58% off, and 86% had the right sign. So rev-vdW-DF2 missed our pass mark (0.2 eV and 25%, with differences under 50% off and 85% right in sign). RPBE met it. Trends between faces are barely tested. No measured case had a halogen, a precursor or a large ligand, or was on Mo or a silicide.", "That check is of clean faces. Among spectators only two values were checked, water's binding among O on Ru and CO's barrier to burning among O on Rh (with 0.44 of a layer, against the measured 0.5), and the mean absolute error was 0.18 eV (20% of the mean size) in rev-vdW-DF2, 0.33 (37%) in r²SCAN+rVV10, 0.18 (21%) in optB88-vdW and 0.27 (30%) in RPBE. These are too few for a pass.", "A lower arrangement may exist. A fragment that is no step's reactant has seldom had such a start.", "Of 161 random states and tops on covered faces, a search twice as long from another seed found one lower by over 0.1 eV for 29 (18%), by 1.12 eV at most, and only a higher one for 25. It found one for 1 of the 2 that had none.", "In 14 random cases with no spin in the narrower cells, VASP's r²SCAN+rVV10 gave the saddles' heights over their two ends within 0.008 eV of this program's on average (1.0% of their mean size), and 0.04 eV at worst."], "outcome": "The top is a saddle that was converged on DFT's forces, with a negative curvature along its mode. DFT relaxations from its two sides gave the structures before and after it. Those could stop at 0.05 eV/Å, so either may be a shelf and no true minimum.", "top_above_the_reactants_eV": {"covered": {"rev-vdW-DF2": 0.3, "r²SCAN+rVV10": 0.41, "optB88-vdW": 0.25, "RPBE": 0.31, "range": "0.16 eV, 50% of their mean size (0.16 eV without RPBE)"}, "clean": {"rev-vdW-DF2": 0.28, "r²SCAN+rVV10": 0.39, "optB88-vdW": 0.24, "RPBE": 0.27}}, "top_above_the_free_molecule_eV": {"covered": {"rev-vdW-DF2": -1.25, "r²SCAN+rVV10": -1.26, "optB88-vdW": -1.27, "RPBE": -0.39, "range": "0.88 eV, 84% of their mean size (0.02 eV without RPBE)", "signs": "agree"}, "clean": {"rev-vdW-DF2": -1.45, "r²SCAN+rVV10": -1.49, "optB88-vdW": -1.47, "RPBE": -0.64}}, "top_above_the_products_eV": {"covered": {"rev-vdW-DF2": 3.04, "r²SCAN+rVV10": 3.31, "optB88-vdW": 3.02, "RPBE": 2.96, "range": "0.35 eV, 11% of their mean size (0.29 eV without RPBE)"}, "clean": {"rev-vdW-DF2": 2.93, "r²SCAN+rVV10": 3.17, "optB88-vdW": 2.94, "RPBE": 2.84}}, "reaction_energy_eV": {"covered": {"rev-vdW-DF2": -2.74, "r²SCAN+rVV10": -2.91, "optB88-vdW": -2.76, "RPBE": -2.65, "range": "0.26 eV, 9% of their mean size (0.17 eV without RPBE)", "signs": "agree"}, "clean": {"rev-vdW-DF2": -2.65, "r²SCAN+rVV10": -2.78, "optB88-vdW": -2.7, "RPBE": -2.57}}, "rise_of_the_top_from_the_clean_face_eV": {"rev-vdW-DF2": 0.2, "r²SCAN+rVV10": 0.23, "optB88-vdW": 0.2, "RPBE": 0.25, "range": "0.05 eV, 23% of their mean size (0.03 eV without RPBE)", "signs": "agree"}, "rates": {"about": "By transition-state theory, at kT/h over the highest in free energy of the top and the two sides, with no tunnelling, diffusion or count of equivalent paths. Where two fragments meet, a constant is per site, and is to be multiplied by both coverages. The adsorbate's atoms vibrate harmonically on a rigid slab, with imaginary modes and those under 50 cm⁻¹ raised to that, which understates the entropy of what is loosely bound. They leave out the layer's own vibrations and the entropy of its arrangements.", "°C": [200, 300, 400], "forward": {"rev-vdW-DF2_zero_point_change_to_the_top_eV": -0.1, "rev-vdW-DF2_prefactor_over_the_top_at_300_°C_per_s": "1.6e+13", "log10_rate_constant_per_s": {"rev-vdW-DF2": [11.0, 11.4, 11.8], "r²SCAN+rVV10": [9.8, 10.5, 11.0], "optB88-vdW": [11.5, 11.8, 12.1], "RPBE": [10.9, 11.4, 11.7], "range": [1.7, 1.3, 1.1], "range_without_RPBE": [1.7, 1.3, 1.1]}}, "backward": {"rev-vdW-DF2_zero_point_change_to_the_top_eV": -0.01, "rev-vdW-DF2_prefactor_over_the_top_at_300_°C_per_s": "1.7e+13", "log10_rate_constant_per_s": {"rev-vdW-DF2": [-19.2, -13.5, -9.5], "r²SCAN+rVV10": [-22.0, -15.9, -11.5], "optB88-vdW": [-18.9, -13.3, -9.3], "RPBE": [-18.2, -12.7, -8.8], "range": [3.8, 3.2, 2.7], "range_without_RPBE": [3.1, 2.6, 2.2]}}, "from_the_gas": {"about": "Of an ideal gas that is trapped at every collision, and then either leaves or takes this step, on 15 sites a nm². It assumes a free way to where the path begins, which may be a ready hole in the layer, so the real chance may be orders of magnitude lower.", "collisions_per_site_and_s_at_10_Pa": [14000.0, 13000.0, 12000.0], "log10_chance_per_collision_if_the_way_in_is_free": {"rev-vdW-DF2": [0.0, 0.0, 0.0], "r²SCAN+rVV10": [0.0, 0.0, 0.0], "optB88-vdW": [0.0, 0.0, 0.0], "RPBE": [-0.1, -0.4, -0.7], "range": [0.1, 0.4, 0.7], "range_without_RPBE": [0.0, 0.0, 0.0]}}}, "in_rev-vdW-DF2": {"apart": {"N2H4*": "N to 1 Mo (×2)", "NH2*": "N to 2 Mo"}, "along_the_path": {"before": {"eV_against_the_top_on_the_structures_mesh": -0.23, "parting_N1–N4_Å": 1.47, "bonded": "N to 1 Mo (×2)"}, "top": {"eV_against_the_top_on_the_structures_mesh": 0.0, "parting_N1–N4_Å": 1.76, "bonded": "N to 1 Mo (×2)"}, "after": {"eV_against_the_top_on_the_structures_mesh": -2.9, "parting_N1–N4_Å": 4.61, "bonded": "N to 2 Mo (×2)"}}, "at_the_top": {"bonds_to_the_slab_Å": {"N1–Mo(s)": [2.17], "N4–Mo(s)": [2.18]}, "own_bonds_Å": {"N1–H2": 1.03, "N1–H3": 1.03, "N1–N4": 1.76, "N4–H5": 1.03, "N4–H6": 1.03}, "bader_charge_e": -0.23, "bader_charges_e": {"N1": -0.84, "H2": 0.36, "H3": 0.36, "N4": -0.84, "H5": 0.36, "H6": 0.36}, "work_function_eV": {"the_layer_alone": 3.9, "with_it": 3.47}, "wavenumbers_cm-1": "567i 105 116 156 376 382 476 485 847 918 927 943 1424 1450 3273 3278 3392 3394", "to_the_nearest_spectators_Å": ["N4–H(l) 3.49", "H5–H(l) 3.60"], "structure_Å": "N1 0.00 0.00 2.10; H2 -0.28 -0.80 2.68; H3 -0.22 0.87 2.59; N4 1.76 -0.02 2.09; H5 1.98 -0.89 2.61; H6 2.05 0.79 2.66; Mo(s) -0.50 0.00 -0.01; Mo(s) 2.28 -0.06 -0.02; H(l) 5.25 -0.18 2.11; H(l) 1.06 -4.37 2.58"}}, "notes": ["Some of the clean face's values are from a cell of another width."], "doubts": ["The barrier to getting through the layer from the gas has no estimate here, and may be what limits this step."], "run_times": ["a search for a fragment's layers with the learned potential PET-MAD (226 atoms): 3,383 s on 16 vCPUs (AMD EPYC).", "anneals by molecular dynamics, and relaxations with a learned potential, and not DFT (136 atoms): 85 s on one shared H100.", "relaxations with a learned potential, and not DFT (136 atoms): 2 s on one shared H100.", "rev-vdW-DF2 relaxation of a slab in our DFT code, 4 runs (136 atoms): 460 to 673 s each on 16 vCPUs (AMD EPYC).", "a run of our DFT code that needed more memory (136 atoms): 284 s on 16 vCPUs (AMD EPYC).", "rev-vdW-DF2 single point on a slab in our DFT code, with a search for lower electronic states (136 atoms): 433 s on 32 vCPUs (Intel Xeon).", "a search for a fragment's poses with the learned potential PET-MAD (106 atoms): 119 s on 16 vCPUs (AMD EPYC).", "a search for a step's saddles with the learned potential PET-MAD, 2 runs (106 to 142 atoms): 995 to 2,273 s each on 16 vCPUs (AMD EPYC, Intel Xeon).", "a search for a fragment's poses among spectators with the learned potential PET-MAD (142 atoms): 391 s on 16 vCPUs (AMD EPYC).", "rev-vdW-DF2 search for a saddle and its ends in our DFT code, with the learned potential PET-MAD choosing the steps (142 atoms): 3,504 s on 16 vCPUs (AMD EPYC).", "rev-vdW-DF2 single point on a slab in our DFT code, with a search for lower electronic states, 3 runs (136 to 142 atoms): 87 to 991 s each on 16 vCPUs (Intel Xeon).", "r²SCAN+rVV10 single point on a slab in our DFT code, with a search for lower electronic states, 2 runs (136 to 142 atoms): 457 to 901 s each on 16 vCPUs (AMD EPYC, Intel Xeon).", "optB88-vdW single point on a slab in our DFT code, with a search for lower electronic states, 2 runs (136 to 142 atoms): 118 to 301 s each on 16 vCPUs (AMD EPYC, Intel Xeon).", "RPBE single point on a slab in our DFT code, with a search for lower electronic states, 2 runs (136 to 142 atoms): 111 to 144 s each on 16 vCPUs (AMD EPYC, Intel Xeon).", "rev-vdW-DF2 force constants of an adsorbate by finite differences in our DFT code (142 atoms): 1,436 s on 16 vCPUs (AMD EPYC)."]}